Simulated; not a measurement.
{"formula": "Cu2In", "space_group": "P6_3/mmc", "property": "Bader charges", "method": {"name": "r²SCAN, with Bader's analysis of the density", "program": "our DFT code", "known_error": "In our tests on over 100 crystals, our DFT code's and VASP's mean charges of an element differed by 0.01 e in the median, and by about 0.3 e at most, in perchlorates, where our DFT code's match a calculation with all the electrons."}, "notes": ["Sites are numbered by element in the order of the structure's list, and are given only where an element's atoms differ by 0.05 e or more.", "A Bader charge is not an oxidation state: in a salt it's usually smaller, and in an alloy it also counts how the atoms share the space.", "Our own script averages the atoms' charges, and gives any maximum of the density on a bond between two like atoms of a non-metal or metalloid to those atoms.", "Electrons between the atoms, as in an electride, count as an atom's unless the density has a maximum there.", "The remaining notes are on the crystal's structure and ground state.", "A real form can lie above another if it is made at high pressure or temperature. DFT can also misrank two forms, as r²SCAN puts rutile above anatase, and hcp Co above bcc."], "caution": "The crystal's structure or ground state is in some doubt; see the notes after the results.", "structure": {"cell": {"a": 4.405, "c": 5.31}, "sites": [["Cu", "2a", 0, 0, 0], ["Cu", "2c", "1/3", "2/3", 0.25], ["In", "2d", "1/3", "2/3", 0.75]], "relaxed_in": "r²SCAN", "starting_structure": "a calculated one from the Materials Project"}, "values": {"mean_charges_e": {"Cu": -0.15, "In": 0.31}, "charges_of_unlike_sites_e": {"Cu1": -0.06, "Cu2": -0.24}, "mean_basin_volumes_Å3": {"Cu": 13.7, "In": 17.2}}, "ground_state": {"method": "r²SCAN", "program": "our DFT code", "energy_above_hull_meV_per_atom": 104, "magnetic_order": "none"}, "notes_on_the_results": {"notes": ["The remaining notes are on the crystal's structure and ground state.", "Another structure of this formula, one from Alexandria in space group Fd-3m, lies 102 meV per atom below the crystal."]}, "run_times": {"this_property": ["Our DFT code, r²SCAN single point with Bader charges (6 atoms, 1,210 k-points): 14 s on 4 vCPUs (Intel Xeon)."]}}